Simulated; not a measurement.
{"material": "VPd₃ on InGaP₂(001)", "family": "metallic compounds on III–V and II–VI semiconductors", "design": {"semiconductor": "InGaP2", "face": "(001)", "contact": "VPd3"}, "name": "VPd₃ on InGaP₂(001)", "semiconductor": "InGaP2", "semiconductor_face": "(001)", "contact": "VPd3", "contact_structure": "relaxed from COD 2311010", "contact_space_group": "I4/mmm", "spin": "none, so any magnetic order is left out", "terminating_element": null, "segregated_element": null, "method": "Periodic cells of alternating semiconductor and contact, each with two interfaces and its own orientation of the contact, which takes the strain. The learned potential PET-MAD chose each cell's endings and arrangement. Our DFT code then relaxed all but the semiconductor's middle in r²SCAN (PAW, 480 eV). A barrier joins r²SCAN's Fermi level to the bulk's HSE06 band edges through the electrostatic potential in that middle, with spin–orbit coupling in the valence edge. It and the interface energy are means of the cell's two interfaces. The interface energy is against the bulk semiconductor and the strained contact, whose strain energy is the learned potential's, at the chemical potentials given, which are in the middle of any range that is left free, and against the pure element for any added atoms. That with no reservoir has each cell at the potentials that favour it least, of those that the two crystals allow with the difference between the two mixed elements held as given. A relaxation has settled once its forces are under 0.12 eV/Å and the next step promises under 0.03 eV, or once they are under 0.35 eV/Å and two steps have gained under 0.03 eV.", "check_against_measurements": {"summary": "This method failed its comparison with measurements on such contacts. Against 47 published barriers of cleanly laid contacts on III–V crystals, nearly all pure metals and two on an antimony-covered face, it was 0.30 eV off (root mean square), and 0.19 eV too low on average. The difference between two contacts on one crystal was 0.22 eV off, which is worse than the 0.17 eV of predicting none, though the difference between two semiconductors under one metal did beat that. These compounds, the ordered alloys and interface energies are unchecked. So these values are this method's, and aren't known to be a real contact's.", "properties": {}}, "notes": ["every interface is clean and at 0 K; the search lets the outer 3 to 4 Å of each crystal mix, which for a reactive metal can take up most or all of the contact, as that may be only 11 Å thick", "the search is short and can miss the lowest arrangement, and the barriers have no image lowering or band bending", "the k-mesh is shifted to leave out the zone's centre, so states at a band's very edge aren't sampled; a negative barrier means that the Fermi level lies in the band, and its size is rough", "VASP supplied the band edges' small steps from the k-mesh to the true extrema, and the spin–orbit shift", "the two mixed elements' chemical potentials differ as the energies of formation of InP and GaP do, or as nearly as the contact allows", "InGaP₂ is an ordered crystal, which stands for the alloy with equal parts"], "caution": "Some of these results are doubtful; see the notes after them.", "electron_barrier_eV": 1.02, "hole_barrier_eV": 0.71, "hse06_band_gap_eV": 1.73, "interface_energy_J_per_m2": 0.01, "interface_energy_with_no_reservoir_J_per_m2": 0.26, "values_are": "means over the cells", "cells_without_a_result": 0, "barrier_standard_error_eV": 0.07, "barrier_standard_error_is": "from the 0.14 eV by which such a contact's cells usually scatter", "chemical_potentials_against_the_elements_eV": {"In": -0.35, "Ga": -0.64, "P": -0.35, "V": -0.49, "Pd": -0.16}, "cells": [{"contact_face": "(100)", "contact_strains_percent": [4.2, 3.3], "area_angstrom2": 64.1, "formula": "Ga16In17P37Pd49V14", "electron_barrier_eV": 0.91, "hole_barrier_eV": 0.82, "interface_energy_J_per_m2": -0.13, "rough_electron_barriers_at_the_semiconductors_upper_and_lower_faces_from_the_field_in_its_middle_eV": [0.72, 1.11], "k_mesh": [4, 4, 1], "largest_force_eV_per_angstrom": 0.095, "relaxation_settled": true, "thickest_mixed_layer_angstrom": 2.4, "contact_atoms": 63, "contact_atoms_over_3.6_angstrom_from_the_semiconductors": 33, "structure_from_the_learned_potential": {"lattice_angstrom": [[8.004, 0.0, 0.0], [0.0, 8.004, 0.0], [-3.949, -1.559, 38.891]], "species": ["V", "Pd", "V", "Pd", "Pd", "Pd", "Pd", "Pd", "P", "P", "P", "P", "Pd", "V", "Pd", "In", "Pd", "Pd", "Pd", "Pd", "P", "In", "In", "In", "In", "P", "P", "P", "P", "Ga", "Ga", "Ga", "Ga", "P", "P", "P", "P", "In", "In", "In", "In", "P", "P", "P", "P", "Ga", "Ga", "Ga", "Ga", "P", "P", "P", "P", "In", "In", "In", "In", "P", "P", "P", "P", "Ga", "Ga", "Ga", "Ga", "P", "P", "P", "P", "In", "In", "In", "In", "P", "P", "P", "P", "Ga", "Ga", "Ga", "Ga", "P", "P", "P", "P", "Pd", "Pd", "Pd", "Pd", "Pd", "Pd", "Pd", "V", "Pd", "Pd", "Pd", "Pd", "Pd", "V", "Pd", "V", "V", "V", "Pd", "Pd", "Pd", "Pd", "Pd", "Pd", "V", "V", "Pd", "Pd", "Pd", "Pd", "Pd", "Pd", "V", "V", "Pd", "Pd", "Pd", "Pd", "Pd", "Pd", "V", "V", "Pd", "Pd", "Pd", "Pd", "Pd", "Pd"], "cartesian_positions_angstrom": [[0.051, 5.578, -15.137], [5.922, 3.605, -15.153], [3.874, 5.547, -15.061], [7.855, 1.505, -14.926], [1.928, 7.652, -14.958], [1.998, 3.432, -14.843], [4.097, 1.486, -14.809], [5.999, 7.42, -14.84], [7.882, 3.584, -13.902], [4.072, 3.62, -13.66], [3.915, 7.326, -13.545], [7.609, 6.552, -13.134], [5.44, 5.525, -12.613], [6.041, 2.655, -12.654], [1.923, 6.175, -12.64], [0.878, 0.92, -12.41], [3.519, 1.041, -12.032], [6.232, 0.138, -12.063], [0.731, 3.718, -11.735], [3.482, 3.841, -11.468], [6.496, 4.064, -10.985], [1.948, 5.702, -10.009], [5.913, 1.7, -9.895], [5.956, 6.436, -9.883], [2.035, 2.155, -9.837], [3.939, 6.022, -8.373], [0.012, 6.07, -8.368], [7.975, 1.968, -8.346], [4.007, 1.97, -8.258], [0.044, 0.008, -7.007], [-0.025, 4.023, -7.082], [3.976, 7.968, -6.984], [4.024, 4.029, -7.022], [6.014, -0.01, -5.718], [6.015, 4.01, -5.718], [2.004, 8.001, -5.677], [1.99, 4.009, -5.741], [6.003, 6.003, -4.164], [6.003, 2.001, -4.164], [2.001, 6.003, -4.164], [2.001, 2.001, -4.164], [8.004, 6.003, -2.616], [0.0, 2.001, -2.616], [4.002, 6.003, -2.616], [4.002, 2.001, -2.616], [0.0, 0.0, -1.308], [0.0, 4.002, -1.308], [4.002, 8.004, -1.308], [4.002, 4.002, -1.308], [6.003, 0.0, 0.0], [6.003, 4.002, 0.0], [2.001, 8.004, 0.0], [2.001, 4.002, 0.0], [6.003, 6.003, 1.549], [6.003, 2.001, 1.549], [2.001, 6.003, 1.549], [2.001, 2.001, 1.549], [8.004, 6.003, 3.098], [0.0, 2.001, 3.098], [4.002, 6.003, 3.098], [4.002, 2.001, 3.098], [0.0, 0.0, 4.406], [0.0, 4.002, 4.406], [4.002, 8.004, 4.406], [4.002, 4.002, 4.406], [5.997, -0.005, 5.717], [6.001, 3.997, 5.715], [2.008, 7.998, 5.717], [2.004, 3.997, 5.715], [5.99, 5.998, 7.256], [2.009, 5.998, 7.257], [5.991, 1.997, 7.256], [2.009, 1.996, 7.257], [-0.003, 6.002, 8.787], [-0.002, 1.979, 8.788], [4.0, 5.983, 8.835], [4.0, 1.996, 8.834], [0.002, 3.991, 10.033], [-0.001, 7.991, 10.101], [4.005, 3.989, 10.12], [4.001, 7.991, 10.126], [1.979, 7.989, 11.511], [6.02, 7.986, 11.512], [6.117, 3.986, 11.522], [1.888, 3.984, 11.523], [4.001, 3.983, 12.668], [1.969, 6.014, 12.79], [6.034, 6.014, 12.794], [1.97, 1.956, 12.794], [6.032, 1.956, 12.79], [4.0, 7.986, 12.797], [-0.001, 7.986, 12.874], [0.0, 3.982, 12.903], [0.004, 5.928, 14.716], [-0.001, 2.036, 14.714], [4.001, 6.024, 14.732], [4.005, 1.941, 14.732], [5.979, 3.981, 14.735], [5.965, 7.987, 14.741], [2.027, 3.986, 14.733], [2.036, 7.982, 14.746], [-0.006, 3.982, 16.472], [4.008, 3.985, 16.492], [0.006, 7.984, 16.545], [4.001, 7.984, 16.602], [2.002, 6.033, 16.559], [6.007, 6.041, 16.546], [1.999, 1.935, 16.547], [6.01, 1.921, 16.558], [6.017, 7.976, 18.393], [1.986, 8.005, 18.376], [6.008, 3.985, 18.376], [2.004, 3.975, 18.411], [0.015, 2.042, 18.383], [3.994, 2.058, 18.384], [-0.004, 5.912, 18.375], [4.013, 5.901, 18.388], [3.99, 3.974, 20.195], [0.016, 3.977, 20.187], [4.031, 7.986, 20.174], [-0.019, 7.974, 20.172], [6.014, 6.01, 20.242], [2.0, 6.071, 20.198], [6.007, 1.952, 20.197], [2.005, 1.899, 20.261], [1.978, 7.92, 22.018], [5.994, 7.966, 22.029], [1.988, 4.038, 21.982], [6.049, 3.981, 22.092], [4.074, 1.977, 22.048], [-0.063, 1.928, 22.048], [3.991, 6.006, 22.052], [0.028, 6.021, 22.087]]}, "structure_relaxed_in_r2scan": {"lattice_angstrom": [[8.004, 0.0, 0.0], [0.0, 8.004, 0.0], [-3.936, -1.512, 38.861]], "species": ["V", "Pd", "V", "Pd", "Pd", "Pd", "Pd", "Pd", "P", "P", "P", "P", "Pd", "V", "Pd", "In", "Pd", "Pd", "Pd", "Pd", "P", "In", "In", "In", "In", "P", "P", "P", "P", "Ga", "Ga", "Ga", "Ga", "P", "P", "P", "P", "In", "In", "In", "In", "P", "P", "P", "P", "Ga", "Ga", "Ga", "Ga", "P", "P", "P", "P", "In", "In", "In", "In", "P", "P", "P", "P", "Ga", "Ga", "Ga", "Ga", "P", "P", "P", "P", "In", "In", "In", "In", "P", "P", "P", "P", "Ga", "Ga", "Ga", "Ga", "P", "P", "P", "P", "Pd", "Pd", "Pd", "Pd", "Pd", "Pd", "Pd", "V", "Pd", "Pd", "Pd", "Pd", "Pd", "V", "Pd", "V", "V", "V", "Pd", "Pd", "Pd", "Pd", "Pd", "Pd", "V", "V", "Pd", "Pd", "Pd", "Pd", "Pd", "Pd", "V", "V", "Pd", "Pd", "Pd", "Pd", "Pd", "Pd", "V", "V", "Pd", "Pd", "Pd", "Pd", "Pd", "Pd"], "cartesian_positions_angstrom": [[0.019, 5.539, -15.15], [5.908, 3.552, -15.164], [3.839, 5.489, -15.077], [7.864, 1.477, -14.973], [1.926, 7.609, -14.996], [1.988, 3.41, -14.85], [4.075, 1.444, -14.875], [6.001, 7.391, -14.81], [7.869, 3.524, -13.904], [4.061, 3.514, -13.681], [3.89, 7.318, -13.559], [7.621, 6.515, -13.109], [5.421, 5.545, -12.643], [6.038, 2.68, -12.654], [1.937, 6.202, -12.644], [0.885, 0.953, -12.431], [3.55, 1.077, -12.092], [6.278, 0.136, -12.073], [0.699, 3.77, -11.707], [3.474, 3.858, -11.499], [6.43, 4.07, -10.982], [1.962, 5.68, -10.006], [5.92, 1.694, -9.897], [5.963, 6.437, -9.891], [2.054, 2.092, -9.911], [3.946, 6.058, -8.371], [0.014, 6.085, -8.376], [8.006, 1.979, -8.366], [3.996, 1.997, -8.262], [0.044, 0.029, -7.014], [-0.019, 4.02, -7.095], [3.97, 8.002, -6.983], [4.024, 4.045, -7.033], [6.013, -0.003, -5.717], [6.015, 4.011, -5.725], [1.999, 8.003, -5.67], [1.991, 4.015, -5.74], [6.003, 6.003, -4.164], [6.003, 2.001, -4.164], [2.001, 6.003, -4.164], [2.001, 2.001, -4.164], [8.004, 6.003, -2.616], [0.0, 2.001, -2.616], [4.002, 6.003, -2.616], [4.002, 2.001, -2.616], [0.0, 0.0, -1.308], [0.0, 4.002, -1.308], [4.002, 8.004, -1.308], [4.002, 4.002, -1.308], [6.003, 0.0, 0.0], [6.003, 4.002, 0.0], [2.001, 8.004, 0.0], [2.001, 4.002, 0.0], [6.003, 6.003, 1.549], [6.003, 2.001, 1.549], [2.001, 6.003, 1.549], [2.001, 2.001, 1.549], [8.004, 6.003, 3.098], [0.0, 2.001, 3.098], [4.002, 6.003, 3.098], [4.002, 2.001, 3.098], [0.0, 0.0, 4.406], [0.0, 4.002, 4.406], [4.002, 8.004, 4.406], [4.002, 4.002, 4.406], [5.996, -0.003, 5.72], [6.001, 3.999, 5.721], [2.007, 8.001, 5.72], [2.002, 3.999, 5.722], [5.994, 5.999, 7.275], [2.011, 6.0, 7.274], [5.993, 1.997, 7.274], [2.01, 1.997, 7.275], [0.001, 6.016, 8.82], [-0.001, 1.972, 8.819], [4.003, 5.991, 8.862], [4.002, 1.998, 8.862], [0.002, 3.993, 10.047], [-0.0, 7.996, 10.159], [4.003, 3.993, 10.148], [4.001, 7.995, 10.164], [1.991, 7.992, 11.552], [6.012, 7.99, 11.555], [6.125, 3.99, 11.516], [1.88, 3.988, 11.518], [4.004, 3.989, 12.674], [1.978, 6.003, 12.811], [6.029, 6.0, 12.816], [1.976, 1.975, 12.814], [6.031, 1.976, 12.812], [4.003, 7.991, 12.853], [-0.001, 7.989, 12.923], [-0.001, 3.989, 12.93], [0.006, 5.889, 14.718], [-0.0, 2.083, 14.716], [3.998, 6.017, 14.756], [4.005, 1.958, 14.757], [5.963, 3.985, 14.767], [5.976, 7.994, 14.725], [2.045, 3.99, 14.755], [2.028, 7.988, 14.728], [-0.004, 3.985, 16.491], [4.004, 3.988, 16.492], [0.008, 7.987, 16.532], [3.992, 7.99, 16.618], [1.996, 6.054, 16.559], [6.011, 6.073, 16.541], [1.994, 1.923, 16.545], [6.013, 1.901, 16.556], [6.02, 7.978, 18.358], [1.98, 8.007, 18.354], [6.001, 3.99, 18.355], [2.005, 3.981, 18.412], [0.014, 2.054, 18.368], [3.989, 2.077, 18.373], [-0.006, 5.906, 18.361], [4.012, 5.893, 18.371], [3.996, 3.975, 20.165], [0.015, 3.974, 20.146], [4.032, 7.991, 20.153], [-0.02, 7.974, 20.147], [6.014, 6.038, 20.213], [2.001, 6.089, 20.173], [6.006, 1.936, 20.161], [1.996, 1.884, 20.244], [1.989, 7.918, 22.001], [5.999, 7.968, 21.983], [1.968, 4.051, 21.964], [6.046, 3.986, 22.031], [4.075, 2.011, 22.006], [-0.071, 1.944, 22.004], [3.983, 5.988, 22.009], [0.035, 6.0, 22.036]]}}, {"contact_face": "(110)", "contact_strains_percent": [3.3, -1.7], "area_angstrom2": 64.1, "formula": "Ga14In16P31Pd51V15", "electron_barrier_eV": 1.09, "hole_barrier_eV": 0.64, "interface_energy_J_per_m2": 0.14, "depth_of_the_deepest_atom_whose_bonding_differs_from_the_bulks_angstrom": 4.3, "k_mesh": [4, 4, 1], "largest_force_eV_per_angstrom": 0.1, "relaxation_settled": true, "thickest_mixed_layer_angstrom": 2.0, "contact_atoms": 66, "contact_atoms_over_3.6_angstrom_from_the_semiconductors": 37, "structure_from_the_learned_potential": {"lattice_angstrom": [[-8.004, 0.0, 0.0], [-4.002, -8.004, 0.0], [2.716, -0.286, 36.021]], "species": ["Pd", "Pd", "Pd", "Pd", "Pd", "Pd", "V", "V", "Pd", "Pd", "V", "Pd", "P", "P", "Pd", "Pd", "Pd", "Pd", "Pd", "P", "P", "Pd", "In", "In", "In", "In", "P", "P", "P", "P", "Ga", "Ga", "Ga", "Ga", "P", "P", "P", "P", "In", "In", "In", "In", "P", "P", "P", "P", "Ga", "Ga", "Ga", "Ga", "P", "P", "P", "P", "In", "In", "In", "In", "P", "P", "P", "P", "Ga", "Ga", "Ga", "Ga", "P", "P", "P", "P", "In", "In", "In", "In", "Ga", "P", "Ga", "P", "P", "Pd", "Pd", "Pd", "Pd", "Pd", "Pd", "Pd", "Pd", "V", "V", "Pd", "V", "Pd", "Pd", "Pd", "Pd", "Pd", "Pd", "V", "V", "V", "Pd", "Pd", "Pd", "Pd", "Pd", "Pd", "Pd", "Pd", "Pd", "V", "V", "V", "Pd", "Pd", "Pd", "Pd", "Pd", "Pd", "Pd", "Pd", "Pd", "V", "V", "V", "Pd", "Pd", "Pd"], "cartesian_positions_angstrom": [[-0.714, -0.371, -15.288], [-4.729, -0.402, -15.19], [-8.729, -3.081, -15.198], [-8.786, -5.758, -15.193], [-4.676, -5.719, -15.189], [-4.694, -3.078, -15.083], [-6.676, -6.92, -14.137], [-2.659, -4.434, -13.936], [-6.798, -4.449, -13.902], [-2.64, -1.694, -13.862], [-6.356, -1.837, -13.197], [-10.803, -7.115, -13.716], [-4.547, -0.368, -12.836], [-0.453, -0.811, -13.036], [-8.623, -6.028, -12.391], [-4.752, -5.444, -12.389], [-8.731, -3.108, -12.281], [-4.098, -2.64, -11.738], [-6.426, -7.857, -11.815], [-6.336, -3.683, -11.68], [-2.554, -4.534, -11.614], [-11.817, -7.929, -10.99], [-1.938, -1.814, -9.978], [-9.913, -6.41, -9.862], [-6.017, -1.589, -9.863], [-5.957, -6.039, -9.954], [-3.97, -1.968, -8.373], [-3.98, -6.008, -8.338], [-8.022, -2.021, -8.309], [-7.943, -5.995, -8.339], [-8.018, -4.008, -7.014], [-4.007, -3.986, -7.054], [-7.965, -7.994, -7.016], [-0.017, 0.003, -7.013], [-2.017, -4.002, -5.717], [-6.002, -4.002, -5.722], [-5.991, -0.001, -5.728], [-5.993, -8.006, -5.692], [-10.005, -6.003, -4.164], [-6.003, -6.003, -4.164], [-6.003, -2.001, -4.164], [-2.001, -2.001, -4.164], [-8.004, -6.003, -2.616], [-4.002, -6.003, -2.616], [-4.002, -2.001, -2.616], [-8.004, -2.001, -2.616], [-8.004, -4.002, -1.308], [-4.002, -4.002, -1.308], [-8.004, -8.004, -1.308], [0.0, 0.0, -1.308], [-2.001, -4.002, 0.0], [-6.003, -4.002, 0.0], [-6.003, 0.0, 0.0], [-6.003, -8.004, 0.0], [-10.005, -6.003, 1.549], [-6.003, -6.003, 1.549], [-6.003, -2.001, 1.549], [-2.001, -2.001, 1.549], [-8.004, -6.003, 3.098], [-4.002, -6.003, 3.098], [-4.002, -2.001, 3.098], [-8.004, -2.001, 3.098], [-8.004, -4.002, 4.406], [-4.002, -4.002, 4.406], [-8.004, -8.004, 4.406], [0.0, 0.0, 4.406], [-1.984, -3.927, 5.717], [-6.02, -3.926, 5.716], [-6.02, -0.091, 5.714], [-5.986, -8.093, 5.716], [-5.999, -6.008, 7.134], [-10.015, -6.012, 7.134], [-6.555, -2.009, 7.43], [-1.456, -2.009, 7.429], [-4.003, -4.79, 8.811], [-4.009, -1.999, 9.061], [-8.008, -7.23, 8.798], [-8.008, -4.414, 9.266], [-8.01, 0.41, 9.255], [-2.064, -0.673, 9.894], [-5.951, -0.673, 9.897], [-6.016, -6.003, 9.902], [-9.999, -6.002, 9.904], [-5.944, -3.33, 9.895], [-2.069, -3.329, 9.893], [-8.011, -2.009, 11.322], [-8.009, -7.348, 11.426], [-8.005, -4.669, 11.526], [-4.004, -2.003, 11.458], [-4.006, -4.667, 11.429], [-4.004, -7.344, 11.514], [-6.014, -0.679, 12.705], [-2.002, -0.679, 12.71], [-6.008, -6.008, 12.721], [-10.011, -6.009, 12.722], [-6.014, -3.337, 12.714], [-2.001, -3.337, 12.716], [-4.004, -4.675, 14.066], [-8.007, -2.011, 13.967], [-8.006, -7.348, 14.053], [-8.009, -4.662, 14.152], [-4.004, -2.011, 14.1], [-4.007, -7.356, 14.14], [-5.996, -3.342, 15.426], [-2.017, -0.678, 15.421], [-10.009, -6.014, 15.427], [-6.008, -6.012, 15.426], [-2.019, -3.343, 15.435], [-5.997, -0.679, 15.406], [-4.004, -7.352, 16.727], [-8.006, -4.68, 16.775], [-4.003, -2.012, 16.828], [-8.006, -7.346, 16.771], [-4.004, -4.68, 16.774], [-8.013, -2.011, 16.758], [-6.01, -6.012, 18.116], [-2.002, -3.352, 18.149], [-6.004, -0.685, 18.082], [-2.016, -0.686, 18.12], [-10.005, -6.015, 18.122], [-6.006, -3.343, 18.12], [-8.019, -2.046, 19.45], [-8.016, -7.352, 19.465], [-4.008, -4.667, 19.464], [-3.988, -2.043, 19.472], [-4.015, -7.352, 19.404], [-8.004, -4.666, 19.431]]}, "structure_relaxed_in_r2scan": {"lattice_angstrom": [[-8.004, 0.0, 0.0], [-4.002, -8.004, 0.0], [2.77, -0.315, 36.035]], "species": ["Pd", "Pd", "Pd", "Pd", "Pd", "Pd", "V", "V", "Pd", "Pd", "V", "Pd", "P", "P", "Pd", "Pd", "Pd", "Pd", "Pd", "P", "P", "Pd", "In", "In", "In", "In", "P", "P", "P", "P", "Ga", "Ga", "Ga", "Ga", "P", "P", "P", "P", "In", "In", "In", "In", "P", "P", "P", "P", "Ga", "Ga", "Ga", "Ga", "P", "P", "P", "P", "In", "In", "In", "In", "P", "P", "P", "P", "Ga", "Ga", "Ga", "Ga", "P", "P", "P", "P", "In", "In", "In", "In", "Ga", "P", "Ga", "P", "P", "Pd", "Pd", "Pd", "Pd", "Pd", "Pd", "Pd", "Pd", "V", "V", "Pd", "V", "Pd", "Pd", "Pd", "Pd", "Pd", "Pd", "V", "V", "V", "Pd", "Pd", "Pd", "Pd", "Pd", "Pd", "Pd", "Pd", "Pd", "V", "V", "V", "Pd", "Pd", "Pd", "Pd", "Pd", "Pd", "Pd", "Pd", "Pd", "V", "V", "V", "Pd", "Pd", "Pd"], "cartesian_positions_angstrom": [[-0.794, -0.342, -15.326], [-4.75, -0.382, -15.18], [-8.788, -3.065, -15.225], [-8.837, -5.728, -15.219], [-4.733, -5.683, -15.203], [-4.736, -3.054, -15.104], [-6.699, -6.889, -14.146], [-2.698, -4.414, -13.986], [-6.854, -4.419, -13.906], [-2.675, -1.681, -13.896], [-6.289, -1.838, -13.173], [-10.854, -7.13, -13.826], [-4.501, -0.396, -12.834], [-0.431, -0.879, -13.133], [-8.69, -6.106, -12.425], [-4.768, -5.46, -12.387], [-8.75, -3.098, -12.294], [-4.001, -2.7, -11.711], [-6.406, -7.864, -11.838], [-6.26, -3.662, -11.693], [-2.528, -4.596, -11.694], [-11.756, -7.954, -11.133], [-1.912, -1.76, -9.947], [-9.94, -6.414, -9.849], [-6.022, -1.593, -9.872], [-5.923, -6.11, -9.928], [-3.97, -1.974, -8.383], [-3.964, -5.989, -8.305], [-8.001, -2.038, -8.297], [-7.942, -5.995, -8.354], [-8.015, -4.019, -7.006], [-4.003, -3.974, -7.041], [-7.966, -7.996, -7.026], [-0.009, -0.004, -7.006], [-2.013, -3.999, -5.714], [-6.001, -4.003, -5.721], [-5.985, 0.001, -5.726], [-5.996, -8.005, -5.696], [-10.005, -6.003, -4.164], [-6.003, -6.003, -4.164], [-6.003, -2.001, -4.164], [-2.001, -2.001, -4.164], [-8.004, -6.003, -2.616], [-4.002, -6.003, -2.616], [-4.002, -2.001, -2.616], [-8.004, -2.001, -2.616], [-8.004, -4.002, -1.308], [-4.002, -4.002, -1.308], [-8.004, -8.004, -1.308], [0.0, 0.0, -1.308], [-2.001, -4.002, 0.0], [-6.003, -4.002, 0.0], [-6.003, 0.0, 0.0], [-6.003, -8.004, 0.0], [-10.005, -6.003, 1.549], [-6.003, -6.003, 1.549], [-6.003, -2.001, 1.549], [-2.001, -2.001, 1.549], [-8.004, -6.003, 3.098], [-4.002, -6.003, 3.098], [-4.002, -2.001, 3.098], [-8.004, -2.001, 3.098], [-8.004, -4.002, 4.406], [-4.002, -4.002, 4.406], [-8.004, -8.004, 4.406], [0.0, 0.0, 4.406], [-1.985, -3.922, 5.723], [-6.017, -3.924, 5.717], [-6.019, -0.084, 5.722], [-5.989, -8.087, 5.717], [-6.002, -6.005, 7.13], [-10.013, -6.005, 7.132], [-6.543, -2.01, 7.412], [-1.466, -1.997, 7.415], [-4.009, -4.826, 8.821], [-4.005, -2.004, 9.209], [-8.002, -7.182, 8.814], [-8.006, -4.358, 9.34], [-8.011, 0.346, 9.328], [-2.074, -0.681, 9.886], [-5.939, -0.676, 9.88], [-6.006, -6.007, 9.908], [-10.007, -6.007, 9.9], [-5.935, -3.33, 9.888], [-2.076, -3.335, 9.891], [-8.01, -2.009, 11.349], [-8.006, -7.338, 11.423], [-8.014, -4.679, 11.567], [-4.008, -2.007, 11.533], [-4.007, -4.68, 11.431], [-4.003, -7.34, 11.558], [-6.006, -0.68, 12.708], [-2.003, -0.679, 12.723], [-6.01, -6.009, 12.718], [-10.006, -6.01, 12.715], [-6.012, -3.337, 12.727], [-2.004, -3.336, 12.729], [-4.01, -4.665, 14.088], [-8.008, -2.01, 14.017], [-8.005, -7.355, 14.078], [-8.009, -4.672, 14.159], [-4.004, -2.013, 14.146], [-4.008, -7.345, 14.143], [-6.002, -3.342, 15.43], [-2.005, -0.676, 15.425], [-10.01, -6.013, 15.423], [-6.006, -6.01, 15.426], [-2.01, -3.344, 15.445], [-6.013, -0.679, 15.408], [-4.005, -7.344, 16.741], [-8.012, -4.677, 16.78], [-4.002, -2.008, 16.836], [-8.009, -7.347, 16.758], [-4.002, -4.686, 16.777], [-8.019, -2.014, 16.772], [-6.018, -6.013, 18.107], [-2.013, -3.351, 18.157], [-6.004, -0.686, 18.078], [-2.027, -0.686, 18.138], [-9.994, -6.018, 18.126], [-5.994, -3.34, 18.126], [-8.023, -2.032, 19.45], [-8.021, -7.368, 19.453], [-4.007, -4.664, 19.456], [-3.99, -2.028, 19.494], [-4.03, -7.344, 19.384], [-8.002, -4.668, 19.409]]}}, {"contact_face": "(001)", "contact_strains_percent": [4.2, 4.2], "area_angstrom2": 64.1, "formula": "Ga16In20P34Pd46V12", "electron_barrier_eV": 1.01, "hole_barrier_eV": 0.72, "interface_energy_J_per_m2": 0.05, "k_mesh": [4, 4, 1], "largest_force_eV_per_angstrom": 0.096, "relaxation_settled": true, "thickest_mixed_layer_angstrom": 3.2, "contact_atoms": 58, "contact_atoms_over_3.6_angstrom_from_the_semiconductors": 30, "structure_from_the_learned_potential": {"lattice_angstrom": [[8.004, 0.0, 0.0], [0.0, 8.004, 0.0], [2.044, -2.036, 38.257]], "species": ["Pd", "Pd", "V", "V", "V", "V", "Pd", "Pd", "P", "P", "Pd", "Pd", "Pd", "Pd", "Pd", "Pd", "Pd", "Pd", "Pd", "In", "In", "In", "In", "P", "P", "P", "P", "Ga", "Ga", "Ga", "Ga", "P", "P", "P", "P", "In", "In", "In", "In", "P", "P", "P", "P", "Ga", "Ga", "Ga", "Ga", "P", "P", "P", "P", "In", "In", "In", "In", "P", "P", "P", "P", "Ga", "Ga", "Ga", "Ga", "P", "P", "P", "P", "In", "In", "In", "In", "P", "P", "P", "P", "Ga", "Ga", "Ga", "Ga", "P", "P", "P", "P", "Pd", "In", "In", "In", "In", "Pd", "Pd", "Pd", "Pd", "Pd", "Pd", "Pd", "Pd", "V", "V", "V", "V", "Pd", "Pd", "Pd", "Pd", "Pd", "Pd", "Pd", "Pd", "Pd", "Pd", "Pd", "Pd", "V", "V", "V", "V", "Pd", "Pd", "Pd", "Pd", "Pd", "Pd", "Pd", "Pd", "Pd", "Pd", "Pd", "Pd"], "cartesian_positions_angstrom": [[3.753, 4.007, -14.127], [7.822, 8.007, -14.112], [6.01, 6.166, -14.058], [6.012, 1.84, -14.058], [1.999, 5.894, -14.054], [2.001, 2.115, -14.05], [0.087, 4.007, -13.905], [4.021, 8.006, -13.888], [5.853, 4.004, -13.05], [1.844, 8.008, -12.836], [4.237, 5.791, -12.162], [4.238, 2.22, -12.164], [0.24, 6.224, -12.124], [0.234, 1.791, -12.126], [6.026, 8.008, -12.07], [2.016, 4.006, -12.029], [6.977, 4.008, -11.095], [3.169, 8.008, -10.999], [4.186, 4.004, -10.001], [5.998, 1.693, -9.961], [5.991, 6.317, -9.959], [1.934, 2.212, -9.955], [1.937, 5.8, -9.954], [3.977, 6.0, -8.347], [3.98, 2.01, -8.351], [7.974, 2.004, -8.334], [7.974, 6.003, -8.337], [0.05, 0.002, -7.03], [-0.045, 4.005, -7.03], [4.019, 8.009, -7.016], [4.0, 4.006, -6.998], [6.037, 0.0, -5.724], [5.992, 4.002, -5.702], [2.025, 8.004, -5.707], [1.972, 4.002, -5.723], [6.003, 6.003, -4.164], [6.003, 2.001, -4.164], [2.001, 6.003, -4.164], [2.001, 2.001, -4.164], [8.004, 6.003, -2.616], [0.0, 2.001, -2.616], [4.002, 6.003, -2.616], [4.002, 2.001, -2.616], [0.0, 0.0, -1.308], [0.0, 4.002, -1.308], [4.002, 8.004, -1.308], [4.002, 4.002, -1.308], [6.003, 0.0, 0.0], [6.003, 4.002, 0.0], [2.001, 8.004, 0.0], [2.001, 4.002, 0.0], [6.003, 6.003, 1.549], [6.003, 2.001, 1.549], [2.001, 6.003, 1.549], [2.001, 2.001, 1.549], [8.004, 6.003, 3.098], [0.0, 2.001, 3.098], [4.002, 6.003, 3.098], [4.002, 2.001, 3.098], [0.0, 0.0, 4.406], [0.0, 4.002, 4.406], [4.002, 8.004, 4.406], [4.002, 4.002, 4.406], [6.005, -0.003, 5.712], [6.004, 3.995, 5.709], [2.001, 8.002, 5.712], [2.001, 3.995, 5.708], [1.986, 1.998, 7.261], [6.014, 1.997, 7.261], [1.993, 5.997, 7.257], [6.006, 5.997, 7.256], [4.0, 5.976, 8.802], [4.0, 2.007, 8.795], [-0.002, 2.004, 8.826], [8.001, 5.982, 8.808], [4.002, 7.999, 10.066], [8.003, 7.987, 10.091], [4.004, 3.985, 10.135], [0.001, 4.003, 10.143], [2.024, 7.978, 11.414], [5.977, 7.982, 11.415], [6.0, 3.988, 11.444], [2.007, 3.987, 11.443], [0.003, 7.995, 12.885], [5.888, 5.971, 13.067], [5.988, 2.002, 13.061], [2.018, 2.002, 13.06], [2.117, 5.967, 13.07], [0.003, 2.0, 15.068], [0.002, 5.939, 14.907], [4.004, 5.984, 15.083], [4.003, 1.966, 14.93], [6.018, 7.977, 15.02], [1.99, 7.979, 15.017], [2.022, 3.973, 15.035], [5.984, 3.976, 15.028], [8.007, 7.877, 16.776], [4.002, 8.065, 16.785], [-0.001, 4.061, 16.782], [4.006, 3.871, 16.792], [6.104, 5.977, 16.801], [5.912, 1.97, 16.796], [1.907, 5.981, 16.796], [2.097, 1.965, 16.803], [4.003, 5.972, 18.532], [4.009, 1.97, 18.756], [0.007, 5.974, 18.758], [-0.0, 1.965, 18.54], [6.013, 7.976, 18.649], [6.011, 3.968, 18.649], [2.003, 7.97, 18.656], [2.005, 3.973, 18.646], [1.874, 1.971, 20.487], [2.119, 5.972, 20.516], [6.119, 1.968, 20.522], [5.881, 5.974, 20.486], [4.017, 7.862, 20.496], [4.013, 4.081, 20.497], [0.008, 8.083, 20.508], [0.011, 3.857, 20.503], [2.019, 8.001, 22.35], [2.018, 3.942, 22.351], [6.016, 7.932, 22.358], [6.016, 4.011, 22.354], [3.958, 1.968, 22.196], [4.022, 5.971, 22.437], [0.021, 1.969, 22.448], [-0.035, 5.968, 22.215]]}, "structure_relaxed_in_r2scan": {"lattice_angstrom": [[8.004, 0.0, 0.0], [0.0, 8.004, 0.0], [2.059, -2.035, 38.234]], "species": ["Pd", "Pd", "V", "V", "V", "V", "Pd", "Pd", "P", "P", "Pd", "Pd", "Pd", "Pd", "Pd", "Pd", "Pd", "Pd", "Pd", "In", "In", "In", "In", "P", "P", "P", "P", "Ga", "Ga", "Ga", "Ga", "P", "P", "P", "P", "In", "In", "In", "In", "P", "P", "P", "P", "Ga", "Ga", "Ga", "Ga", "P", "P", "P", "P", "In", "In", "In", "In", "P", "P", "P", "P", "Ga", "Ga", "Ga", "Ga", "P", "P", "P", "P", "In", "In", "In", "In", "P", "P", "P", "P", "Ga", "Ga", "Ga", "Ga", "P", "P", "P", "P", "Pd", "In", "In", "In", "In", "Pd", "Pd", "Pd", "Pd", "Pd", "Pd", "Pd", "Pd", "V", "V", "V", "V", "Pd", "Pd", "Pd", "Pd", "Pd", "Pd", "Pd", "Pd", "Pd", "Pd", "Pd", "Pd", "V", "V", "V", "V", "Pd", "Pd", "Pd", "Pd", "Pd", "Pd", "Pd", "Pd", "Pd", "Pd", "Pd", "Pd"], "cartesian_positions_angstrom": [[3.703, 4.005, -14.129], [7.759, 8.007, -14.127], [6.015, 6.169, -14.069], [6.015, 1.841, -14.07], [2.008, 5.89, -14.055], [2.007, 2.12, -14.055], [0.094, 4.005, -13.93], [4.048, 8.006, -13.934], [5.81, 4.005, -13.117], [1.806, 8.007, -12.954], [4.238, 5.768, -12.178], [4.238, 2.242, -12.179], [0.241, 6.246, -12.149], [0.239, 1.766, -12.15], [5.998, 8.007, -12.034], [1.98, 4.005, -12.012], [6.982, 4.006, -11.21], [3.122, 8.007, -11.127], [4.155, 4.003, -9.964], [6.024, 1.748, -9.978], [6.021, 6.262, -9.978], [1.958, 2.168, -9.964], [1.959, 5.842, -9.964], [4.004, 6.022, -8.344], [4.005, 1.984, -8.346], [7.997, 2.004, -8.325], [7.996, 6.002, -8.326], [0.044, 0.0, -7.025], [-0.028, 4.003, -7.022], [4.016, 8.006, -7.002], [4.011, 4.003, -7.026], [6.03, 0.0, -5.721], [5.996, 4.002, -5.708], [2.02, 8.004, -5.704], [1.989, 4.002, -5.729], [6.003, 6.003, -4.164], [6.003, 2.001, -4.164], [2.001, 6.003, -4.164], [2.001, 2.001, -4.164], [8.004, 6.003, -2.616], [0.0, 2.001, -2.616], [4.002, 6.003, -2.616], [4.002, 2.001, -2.616], [0.0, 0.0, -1.308], [0.0, 4.002, -1.308], [4.002, 8.004, -1.308], [4.002, 4.002, -1.308], [6.003, 0.0, 0.0], [6.003, 4.002, 0.0], [2.001, 8.004, 0.0], [2.001, 4.002, 0.0], [6.003, 6.003, 1.549], [6.003, 2.001, 1.549], [2.001, 6.003, 1.549], [2.001, 2.001, 1.549], [8.004, 6.003, 3.098], [0.0, 2.001, 3.098], [4.002, 6.003, 3.098], [4.002, 2.001, 3.098], [0.0, 0.0, 4.406], [0.0, 4.002, 4.406], [4.002, 8.004, 4.406], [4.002, 4.002, 4.406], [6.004, -0.001, 5.721], [6.004, 3.998, 5.718], [2.0, 8.003, 5.721], [2.0, 3.998, 5.718], [1.988, 1.999, 7.28], [6.014, 1.999, 7.279], [1.999, 5.998, 7.275], [6.002, 5.998, 7.275], [4.0, 5.983, 8.829], [4.001, 2.004, 8.816], [-0.001, 1.998, 8.856], [8.003, 5.991, 8.83], [4.0, 8.005, 10.099], [8.002, 7.982, 10.14], [4.0, 3.982, 10.157], [-0.002, 4.009, 10.167], [2.04, 7.98, 11.453], [5.959, 7.979, 11.453], [5.999, 3.995, 11.463], [2.001, 3.993, 11.463], [-0.002, 8.012, 12.866], [5.85, 5.968, 13.094], [6.005, 2.012, 13.078], [1.993, 2.013, 13.08], [2.148, 5.967, 13.092], [-0.003, 2.001, 15.111], [-0.002, 5.942, 14.876], [4.0, 5.974, 15.128], [4.0, 1.978, 14.896], [6.004, 7.98, 15.02], [1.997, 7.981, 15.017], [2.018, 3.975, 15.04], [5.983, 3.975, 15.038], [8.006, 7.856, 16.786], [4.002, 8.086, 16.773], [-0.0, 4.08, 16.771], [4.003, 3.85, 16.797], [6.141, 5.982, 16.799], [5.871, 1.969, 16.8], [1.859, 5.985, 16.799], [2.127, 1.966, 16.8], [3.998, 5.973, 18.49], [4.001, 1.968, 18.778], [-0.0, 5.975, 18.791], [-0.005, 1.966, 18.495], [6.009, 7.977, 18.637], [6.007, 3.969, 18.629], [1.997, 7.972, 18.641], [1.998, 3.975, 18.627], [1.862, 1.971, 20.465], [2.129, 5.971, 20.486], [6.126, 1.97, 20.495], [5.863, 5.973, 20.462], [4.01, 7.831, 20.475], [4.008, 4.112, 20.47], [0.004, 8.119, 20.482], [0.007, 3.826, 20.478], [2.014, 8.002, 22.316], [2.014, 3.942, 22.316], [6.012, 7.939, 22.317], [6.012, 4.004, 22.314], [3.964, 1.971, 22.148], [4.016, 5.971, 22.444], [0.011, 1.972, 22.456], [-0.031, 5.971, 22.161]]}}, {"contact_face": "(001)", "contact_strains_percent": [4.2, 4.2], "area_angstrom2": 80.1, "formula": "Ga20In25P46Pd56V15", "electron_barrier_eV": 1.08, "hole_barrier_eV": 0.65, "interface_energy_J_per_m2": -0.01, "rough_electron_barriers_at_the_semiconductors_upper_and_lower_faces_from_the_field_in_its_middle_eV": [1.21, 0.95], "k_mesh": [4, 4, 1], "largest_force_eV_per_angstrom": 0.052, "relaxation_settled": true, "thickest_mixed_layer_angstrom": 2.9, "contact_atoms": 71, "contact_atoms_over_3.6_angstrom_from_the_semiconductors": 31, "structure_from_the_learned_potential": {"lattice_angstrom": [[4.002, 8.004, 0.0], [-8.004, 4.002, 0.0], [1.266, -2.493, 38.812]], "species": ["Pd", "Pd", "Pd", "Pd", "V", "V", "V", "V", "V", "Pd", "P", "P", "P", "P", "Pd", "Pd", "Pd", "Pd", "Pd", "Pd", "Pd", "Pd", "Pd", "Pd", "Pd", "In", "In", "In", "In", "In", "P", "P", "P", "P", "P", "Ga", "Ga", "Ga", "Ga", "Ga", "P", "P", "P", "P", "P", "In", "In", "In", "In", "In", "P", "P", "P", "P", "P", "Ga", "Ga", "Ga", "Ga", "Ga", "P", "P", "P", "P", "P", "In", "In", "In", "In", "In", "P", "P", "P", "P", "P", "Ga", "Ga", "Ga", "Ga", "Ga", "P", "P", "P", "P", "P", "In", "In", "In", "In", "In", "P", "P", "P", "P", "P", "Ga", "Ga", "Ga", "Ga", "Ga", "P", "P", "P", "P", "P", "In", "In", "In", "In", "In", "Pd", "P", "Pd", "Pd", "Pd", "Pd", "Pd", "Pd", "Pd", "Pd", "Pd", "P", "V", "Pd", "Pd", "V", "Pd", "Pd", "V", "V", "Pd", "V", "Pd", "Pd", "Pd", "Pd", "Pd", "Pd", "Pd", "Pd", "Pd", "Pd", "V", "V", "V", "V", "V", "Pd", "Pd", "Pd", "Pd", "Pd", "Pd", "Pd", "Pd", "Pd", "Pd", "Pd", "Pd", "Pd", "Pd", "Pd"], "cartesian_positions_angstrom": [[2.628, 7.372, -14.361], [-2.651, 8.667, -14.356], [-3.372, 2.64, -14.312], [-0.634, 5.391, -14.306], [-6.391, 3.238, -14.312], [-5.61, 8.788, -14.304], [-0.002, 8.013, -14.29], [-3.199, 5.684, -14.232], [-0.799, 2.316, -14.228], [-5.998, 6.002, -13.851], [0.506, 3.884, -13.025], [-4.01, 7.499, -12.937], [-4.476, 4.139, -12.984], [0.003, 0.497, -12.926], [-1.031, 9.748, -12.39], [1.664, 8.966, -12.379], [1.017, 6.292, -12.377], [-1.674, 7.072, -12.377], [-4.015, 10.026, -12.293], [-2.008, 4.001, -12.252], [-5.75, 7.85, -11.485], [-6.243, 4.177, -11.481], [-0.033, 2.301, -11.254], [-3.955, 5.72, -11.198], [0.0, 8.021, -10.172], [-1.554, 5.636, -10.107], [-2.404, 2.363, -10.081], [-2.135, 9.949, -9.979], [2.136, 6.077, -9.974], [-6.013, 6.027, -9.476], [-3.76, 5.989, -8.409], [-0.242, 2.023, -8.381], [-0.134, 10.004, -8.311], [0.136, 6.005, -8.302], [-4.0, 10.009, -8.285], [-3.998, 4.041, -7.027], [-3.975, 7.982, -7.04], [-0.018, 0.024, -7.03], [0.002, 3.976, -7.01], [0.002, 8.008, -7.007], [-6.008, 4.022, -5.73], [2.02, 3.982, -5.73], [1.999, 8.004, -5.708], [-2.002, 4.003, -5.709], [-1.995, 8.003, -5.709], [-2.001, 10.005, -4.164], [-6.003, 6.003, -4.164], [2.001, 6.003, -4.164], [-2.001, 2.001, -4.164], [-2.001, 6.003, -4.164], [0.0, 10.005, -2.616], [-4.002, 6.003, -2.616], [-4.002, 10.005, -2.616], [0.0, 2.001, -2.616], [0.0, 6.003, -2.616], [-4.002, 4.002, -1.308], [-4.002, 8.004, -1.308], [0.0, 0.0, -1.308], [0.0, 4.002, -1.308], [0.0, 8.004, -1.308], [-6.003, 4.002, 0.0], [2.001, 4.002, 0.0], [2.001, 8.004, 0.0], [-2.001, 4.002, 0.0], [-2.001, 8.004, 0.0], [-2.001, 10.005, 1.549], [-6.003, 6.003, 1.549], [2.001, 6.003, 1.549], [-2.001, 2.001, 1.549], [-2.001, 6.003, 1.549], [0.0, 10.005, 3.098], [-4.002, 6.003, 3.098], [-4.002, 10.005, 3.098], [0.0, 2.001, 3.098], [0.0, 6.003, 3.098], [-4.002, 4.002, 4.406], [-4.002, 8.004, 4.406], [0.0, 0.0, 4.406], [0.0, 4.002, 4.406], [0.0, 8.004, 4.406], [-6.005, 3.994, 5.715], [2.008, 3.994, 5.708], [2.006, 7.994, 5.71], [-2.004, 3.982, 5.71], [-2.006, 8.017, 5.701], [-2.033, 6.007, 7.23], [2.051, 5.992, 7.268], [-6.024, 6.0, 7.271], [-2.012, 1.982, 7.28], [-1.999, 10.002, 7.284], [-0.007, 5.985, 8.717], [-4.014, 6.021, 8.81], [-4.01, 2.033, 8.835], [-0.009, 1.945, 8.829], [-3.979, 9.98, 8.88], [0.022, 7.962, 10.027], [-0.05, 4.005, 10.031], [-4.024, 4.067, 10.163], [-3.995, 7.97, 10.199], [-3.944, 11.968, 10.224], [1.98, 7.966, 11.39], [1.88, 4.02, 11.386], [-2.002, 4.044, 11.416], [-1.908, 7.865, 11.424], [-5.937, 4.057, 11.577], [-1.386, 9.866, 12.876], [-2.117, 1.987, 12.912], [1.534, 6.003, 12.98], [-1.695, 5.943, 13.162], [1.02, 2.497, 13.228], [-5.525, 4.466, 13.946], [-3.953, 9.143, 14.061], [-0.26, 4.381, 15.051], [-3.633, 1.929, 15.086], [0.091, 7.127, 15.136], [-0.723, 1.581, 15.172], [-3.082, 4.712, 15.245], [-2.714, 7.488, 15.241], [-5.508, 7.822, 15.248], [2.842, 6.729, 15.309], [-2.391, 10.284, 15.384], [-5.947, 5.167, 16.072], [-1.926, 3.114, 16.991], [1.627, 8.423, 16.989], [-1.452, 5.901, 17.029], [1.231, 5.543, 17.072], [0.759, 2.853, 17.063], [-4.651, 3.448, 17.065], [-4.164, 6.316, 17.088], [-1.088, 8.688, 17.086], [-3.973, 9.066, 17.127], [-3.641, 11.92, 17.136], [-5.538, 7.91, 18.965], [0.078, 7.145, 18.918], [-2.334, 10.314, 18.925], [-0.752, 1.528, 18.935], [-3.109, 4.725, 18.925], [-5.937, 5.122, 18.908], [-0.358, 4.332, 18.981], [-2.699, 7.511, 18.973], [2.837, 6.744, 18.94], [-3.516, 1.922, 18.946], [-1.554, 5.935, 20.801], [-3.921, 9.115, 20.77], [1.687, 8.372, 20.803], [-4.733, 3.53, 20.831], [0.838, 2.668, 20.782], [-4.356, 6.253, 20.793], [1.261, 5.528, 20.763], [-1.094, 8.783, 20.808], [-7.489, 3.926, 20.78], [-1.979, 3.123, 20.821], [-2.74, 7.533, 22.547], [2.921, 6.65, 22.56], [-3.533, 1.963, 22.748], [-5.94, 5.077, 22.746], [-0.38, 4.401, 22.573], [-3.166, 4.725, 22.72], [-5.631, 7.858, 22.556], [0.16, 7.178, 22.574], [-2.307, 10.328, 22.708], [-0.727, 1.511, 22.591]]}, "structure_relaxed_in_r2scan": {"lattice_angstrom": [[4.002, 8.004, 0.0], [-8.004, 4.002, 0.0], [1.271, -2.496, 38.806]], "species": ["Pd", "Pd", "Pd", "Pd", "V", "V", "V", "V", "V", "Pd", "P", "P", "P", "P", "Pd", "Pd", "Pd", "Pd", "Pd", "Pd", "Pd", "Pd", "Pd", "Pd", "Pd", "In", "In", "In", "In", "In", "P", "P", "P", "P", "P", "Ga", "Ga", "Ga", "Ga", "Ga", "P", "P", "P", "P", "P", "In", "In", "In", "In", "In", "P", "P", "P", "P", "P", "Ga", "Ga", "Ga", "Ga", "Ga", "P", "P", "P", "P", "P", "In", "In", "In", "In", "In", "P", "P", "P", "P", "P", "Ga", "Ga", "Ga", "Ga", "Ga", "P", "P", "P", "P", "P", "In", "In", "In", "In", "In", "P", "P", "P", "P", "P", "Ga", "Ga", "Ga", "Ga", "Ga", "P", "P", "P", "P", "P", "In", "In", "In", "In", "In", "Pd", "P", "Pd", "Pd", "Pd", "Pd", "Pd", "Pd", "Pd", "Pd", "Pd", "P", "V", "Pd", "Pd", "V", "Pd", "Pd", "V", "V", "Pd", "V", "Pd", "Pd", "Pd", "Pd", "Pd", "Pd", "Pd", "Pd", "Pd", "Pd", "V", "V", "V", "V", "V", "Pd", "Pd", "Pd", "Pd", "Pd", "Pd", "Pd", "Pd", "Pd", "Pd", "Pd", "Pd", "Pd", "Pd", "Pd"], "cartesian_positions_angstrom": [[2.622, 7.386, -14.414], [-2.646, 8.646, -14.406], [-3.371, 2.622, -14.352], [-0.63, 5.411, -14.343], [-6.409, 3.186, -14.337], [-5.594, 8.841, -14.339], [0.002, 8.018, -14.357], [-3.188, 5.705, -14.219], [-0.814, 2.319, -14.242], [-5.997, 6.007, -13.755], [0.517, 3.921, -13.117], [-3.998, 7.556, -12.962], [-4.492, 4.102, -13.073], [0.0, 0.457, -12.983], [-1.019, 9.732, -12.421], [1.674, 8.982, -12.405], [1.019, 6.307, -12.408], [-1.669, 7.061, -12.398], [-4.007, 10.022, -12.365], [-2.007, 4.006, -12.273], [-5.763, 7.888, -11.523], [-6.241, 4.144, -11.518], [-0.004, 2.286, -11.409], [-3.981, 5.744, -11.336], [0.007, 8.029, -10.241], [-1.636, 5.661, -10.086], [-2.299, 2.345, -10.06], [-2.108, 9.948, -9.987], [2.106, 6.075, -9.976], [-6.024, 6.028, -9.535], [-3.798, 5.995, -8.375], [-0.206, 2.004, -8.322], [-0.095, 9.999, -8.329], [0.104, 5.994, -8.307], [-3.998, 10.006, -8.305], [-4.005, 4.029, -7.027], [-3.984, 7.986, -7.037], [-0.013, 0.006, -7.014], [0.003, 3.975, -6.995], [-0.001, 8.003, -7.017], [-6.007, 4.013, -5.723], [2.018, 3.989, -5.722], [1.995, 7.997, -5.709], [-2.008, 4.003, -5.71], [-1.999, 8.009, -5.714], [-2.001, 10.005, -4.164], [-6.003, 6.003, -4.164], [2.001, 6.003, -4.164], [-2.001, 2.001, -4.164], [-2.001, 6.003, -4.164], [0.0, 10.005, -2.616], [-4.002, 6.003, -2.616], [-4.002, 10.005, -2.616], [0.0, 2.001, -2.616], [0.0, 6.003, -2.616], [-4.002, 4.002, -1.308], [-4.002, 8.004, -1.308], [0.0, 0.0, -1.308], [0.0, 4.002, -1.308], [0.0, 8.004, -1.308], [-6.003, 4.002, 0.0], [2.001, 4.002, 0.0], [2.001, 8.004, 0.0], [-2.001, 4.002, 0.0], [-2.001, 8.004, 0.0], [-2.001, 10.005, 1.549], [-6.003, 6.003, 1.549], [2.001, 6.003, 1.549], [-2.001, 2.001, 1.549], [-2.001, 6.003, 1.549], [0.0, 10.005, 3.098], [-4.002, 6.003, 3.098], [-4.002, 10.005, 3.098], [0.0, 2.001, 3.098], [0.0, 6.003, 3.098], [-4.002, 4.002, 4.406], [-4.002, 8.004, 4.406], [0.0, 0.0, 4.406], [0.0, 4.002, 4.406], [0.0, 8.004, 4.406], [-6.006, 4.003, 5.72], [2.008, 4.0, 5.71], [2.006, 8.004, 5.716], [-2.004, 3.988, 5.714], [-2.005, 8.024, 5.704], [-2.03, 6.014, 7.231], [2.055, 5.998, 7.268], [-6.022, 6.009, 7.275], [-2.002, 1.991, 7.29], [-1.992, 10.01, 7.288], [-0.002, 5.996, 8.717], [-4.012, 6.039, 8.816], [-4.004, 2.048, 8.845], [-0.002, 1.952, 8.846], [-3.971, 9.988, 8.882], [0.02, 7.973, 10.03], [-0.044, 4.019, 10.036], [-4.022, 4.088, 10.171], [-3.991, 7.984, 10.203], [-3.927, 11.967, 10.235], [1.988, 7.989, 11.375], [1.886, 4.066, 11.398], [-1.998, 4.063, 11.422], [-1.9, 7.889, 11.444], [-5.934, 4.104, 11.594], [-1.322, 9.886, 12.89], [-2.093, 1.998, 12.915], [1.535, 6.058, 12.987], [-1.714, 5.949, 13.184], [1.011, 2.54, 13.23], [-5.584, 4.471, 13.99], [-3.951, 9.117, 14.044], [-0.28, 4.362, 15.061], [-3.589, 1.906, 15.122], [0.092, 7.098, 15.172], [-0.69, 1.523, 15.162], [-3.121, 4.733, 15.226], [-2.709, 7.503, 15.25], [-5.47, 7.794, 15.242], [2.841, 6.672, 15.32], [-2.41, 10.263, 15.358], [-5.949, 5.184, 16.115], [-1.924, 3.092, 16.95], [1.657, 8.398, 17.002], [-1.486, 5.884, 17.029], [1.215, 5.538, 17.111], [0.766, 2.864, 17.056], [-4.674, 3.452, 17.039], [-4.162, 6.336, 17.132], [-1.076, 8.684, 17.086], [-3.965, 9.044, 17.151], [-3.649, 11.893, 17.147], [-5.534, 7.894, 18.962], [0.068, 7.148, 18.886], [-2.323, 10.303, 18.907], [-0.758, 1.535, 18.945], [-3.111, 4.708, 18.9], [-5.942, 5.115, 18.872], [-0.374, 4.313, 18.96], [-2.689, 7.507, 18.99], [2.849, 6.745, 18.93], [-3.516, 1.93, 18.902], [-1.552, 5.902, 20.793], [-3.92, 9.128, 20.766], [1.664, 8.386, 20.792], [-4.739, 3.521, 20.817], [0.861, 2.667, 20.764], [-4.368, 6.207, 20.771], [1.245, 5.525, 20.71], [-1.055, 8.822, 20.789], [-7.455, 3.913, 20.762], [-2.026, 3.128, 20.805], [-2.73, 7.53, 22.47], [2.908, 6.656, 22.493], [-3.541, 1.973, 22.776], [-5.932, 5.064, 22.752], [-0.375, 4.376, 22.514], [-3.175, 4.715, 22.723], [-5.622, 7.867, 22.488], [0.158, 7.166, 22.514], [-2.303, 10.33, 22.702], [-0.726, 1.514, 22.528]]}}], "notes_on_the_results": {"notes": ["in cell 1 the two interfaces together are rich in the semiconductor's anions, as the search could choose among a face's endings and add atoms; a real contact with fewer to draw on could have another barrier", "in all of its cells the two crystals have mixed, so the interface isn't abrupt: the barrier there is that of the mixed layer found, and not of the contact's own crystal and face, and the interface energy includes the heat of that reaction, as far as this thin cell and short search let it go", "the search could add or remove atoms at the chemical potentials given, as if from a reservoir, and the interface energy includes what that gained; had the two crystals been their only source, with pure elements left over or the alloy's proportions shifted, the same cells would give 0.26 J/m², or less if those elements reacted in turn", "along (001) this ordered alloy is a stack of pure planes, and the search tried only three of each face's four endings, so which parent compound's layer meets the contact, and a surplus of up to a plane, may come from that limit or from only a slight preference"]}, "run_times": ["structure search with the learned potential PET-MAD, 5 runs (127 to 162 atoms): 411 to 925 s each on 16 vCPUs (AMD EPYC, Intel Xeon).", "r²SCAN relaxation in our DFT code, 4 runs (127 to 162 atoms): 123 to 352 s each on 16 vCPUs (AMD EPYC, Intel Xeon).", "r²SCAN single point in our DFT code (133 atoms): 893 s on 16 vCPUs (AMD EPYC).", "r²SCAN single point in our DFT code, 2 runs (127 to 128 atoms): 378 to 465 s each on 16 vCPUs (AMD EPYC).", "r²SCAN single point in our DFT code (162 atoms): 374 s on 60 vCPUs (Intel Xeon)."]}